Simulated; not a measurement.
{"material": "HfRh on CdTe(110)", "family": "metallic compounds on III–V and II–VI semiconductors", "design": {"semiconductor": "CdTe", "face": "(110)", "contact": "HfRh"}, "name": "HfRh on CdTe(110)", "semiconductor": "CdTe", "semiconductor_face": "(110)", "contact": "HfRh", "contact_structure": "relaxed from COD 1522742", "contact_space_group": "Pm-3m", "spin": "none, so any magnetic order is left out", "terminating_element": null, "segregated_element": null, "method": "Periodic cells of alternating semiconductor and contact, each with two interfaces and its own orientation of the contact, which takes the strain. The learned potential PET-MAD chose each cell's endings and arrangement. Our DFT code then relaxed all but the semiconductor's middle in r²SCAN (PAW, 480 eV). A barrier joins r²SCAN's Fermi level to the bulk's HSE06 band edges through the electrostatic potential in that middle, with spin–orbit coupling in the valence edge. It and the interface energy are means of the cell's two interfaces. The interface energy is against the bulk semiconductor and the strained contact, whose strain energy is the learned potential's, at the chemical potentials given, which are in the middle of any range that is left free, and against the pure element for any added atoms. That with no reservoir has each cell at the potentials that favour it least, of those that the two crystals allow. A relaxation has settled once its forces are under 0.12 eV/Å and the next step promises under 0.03 eV, or once they are under 0.35 eV/Å and two steps have gained under 0.03 eV.", "check_against_measurements": {"summary": "This method failed its comparison with measurements on such contacts. Against 47 published barriers of cleanly laid contacts on III–V crystals, nearly all pure metals and two on an antimony-covered face, it was 0.30 eV off (root mean square), and 0.19 eV too low on average. The difference between two contacts on one crystal was 0.22 eV off, which is worse than the 0.17 eV of predicting none, though the difference between two semiconductors under one metal did beat that. These compounds, the ordered alloys and interface energies are unchecked. So these values are this method's, and aren't known to be a real contact's.", "properties": {}}, "notes": ["every interface is clean and at 0 K; the search lets the outer 3 to 4 Å of each crystal mix, which for a reactive metal can take up most or all of the contact, as that may be only 11 Å thick", "the search is short and can miss the lowest arrangement, and the barriers have no image lowering or band bending", "the k-mesh is shifted to leave out the zone's centre, so states at a band's very edge aren't sampled; a negative barrier means that the Fermi level lies in the band, and its size is rough", "VASP supplied the band edges' small steps from the k-mesh to the true extrema, and the spin–orbit shift", "the comparison with measurements above has no II–VI crystal; in a separate one, electron barriers on ZnS, ZnTe and CdTe were nearly 0.4 eV too low"], "caution": "Some of these results are doubtful; see the notes after them.", "electron_barrier_eV": -0.04, "hole_barrier_eV": 1.28, "hse06_band_gap_eV": 1.24, "interface_energy_J_per_m2": 0.39, "interface_energy_with_no_reservoir_J_per_m2": 0.81, "values_are": "means over the cells", "cells_without_a_result": 0, "barrier_standard_error_eV": 0.31, "barrier_standard_error_is": "from the difference between a cell's two interfaces", "chemical_potentials_against_the_elements_eV": {"Cd": -0.57, "Te": -0.57, "Hf": -0.87, "Rh": -0.87}, "cells": [{"contact_face": "(110)", "contact_strains_percent": [0.8, 0.8], "area_angstrom2": 60.9, "formula": "Cd20Hf23Rh24Te24", "electron_barrier_eV": -0.12, "hole_barrier_eV": 1.36, "interface_energy_J_per_m2": 0.36, "rough_electron_barriers_at_the_semiconductors_upper_and_lower_faces_from_the_field_in_its_middle_eV": [-0.73, 0.49], "k_mesh": [4, 4, 1], "largest_force_eV_per_angstrom": 0.085, "relaxation_settled": true, "thickest_mixed_layer_angstrom": 0.1, "contact_atoms": 47, "contact_atoms_over_3.6_angstrom_from_the_semiconductors": 28, "structure_from_the_learned_potential": {"lattice_angstrom": [[4.639, 6.561, 0.0], [-4.639, 6.561, 0.0], [0.693, 2.349, 39.134]], "species": ["Rh", "Rh", "Hf", "Hf", "Rh", "Rh", "Hf", "Hf", "Rh", "Rh", "Rh", "Rh", "Te", "Hf", "Hf", "Hf", "Te", "Te", "Te", "Te", "Cd", "Cd", "Te", "Te", "Cd", "Cd", "Te", "Te", "Cd", "Cd", "Te", "Te", "Cd", "Cd", "Te", "Te", "Cd", "Cd", "Te", "Te", "Cd", "Cd", "Te", "Te", "Cd", "Cd", "Te", "Te", "Cd", "Cd", "Cd", "Cd", "Te", "Te", "Cd", "Cd", "Te", "Te", "Te", "Hf", "Hf", "Hf", "Hf", "Rh", "Rh", "Rh", "Rh", "Rh", "Rh", "Rh", "Rh", "Hf", "Hf", "Hf", "Hf", "Hf", "Rh", "Hf", "Rh", "Hf", "Rh", "Hf", "Rh", "Hf", "Rh", "Hf", "Rh", "Hf", "Rh", "Hf", "Rh"], "cartesian_positions_angstrom": [[2.324, 3.284, -15.554], [-2.314, 6.106, -15.517], [-0.007, 11.252, -15.378], [0.014, 4.693, -15.385], [2.32, 6.429, -15.385], [2.325, 9.526, -15.361], [-0.032, 7.972, -15.257], [0.036, 1.41, -15.257], [-0.333, 3.128, -13.286], [0.355, 9.687, -13.283], [4.263, 6.235, -13.27], [0.384, 6.234, -13.274], [-2.322, 7.954, -13.044], [-2.316, 4.876, -12.97], [2.32, 4.508, -12.942], [2.327, 7.982, -12.782], [0.033, 11.242, -11.062], [-0.035, 4.694, -11.064], [2.322, 8.143, -9.621], [-2.319, 8.346, -9.372], [0.082, 0.212, -8.936], [-0.076, 6.776, -8.935], [0.008, 11.417, -6.891], [-0.006, 4.858, -6.892], [-2.318, 9.774, -6.986], [-2.318, 3.212, -7.094], [-2.32, 8.201, -4.639], [2.32, 8.201, -4.639], [-4.639, 6.561, -4.639], [0.0, 6.561, -4.639], [0.0, 11.481, -2.32], [0.0, 4.92, -2.32], [-2.32, 9.841, -2.32], [-2.32, 3.28, -2.32], [-2.32, 8.201, 0.0], [2.32, 8.201, 0.0], [-4.639, 6.561, 0.0], [0.0, 6.561, 0.0], [0.0, 11.481, 2.32], [0.0, 4.92, 2.32], [-2.32, 9.841, 2.32], [-2.32, 3.28, 2.32], [-2.32, 8.201, 4.639], [2.32, 8.201, 4.639], [-4.639, 6.561, 4.639], [0.0, 6.561, 4.639], [0.004, 11.336, 6.88], [-0.012, 5.0, 7.042], [-2.408, 9.87, 6.88], [-2.235, 3.246, 6.971], [-0.089, 0.226, 8.718], [0.033, 6.958, 9.066], [-2.434, 8.264, 9.235], [2.405, 8.366, 9.495], [1.514, 2.266, 11.981], [-1.394, 2.283, 12.314], [-0.224, 8.674, 12.424], [-2.576, 5.428, 12.426], [2.062, 5.364, 12.437], [-3.949, 7.074, 14.473], [0.825, 10.344, 14.474], [0.833, 7.021, 14.485], [0.687, 3.746, 14.501], [-1.72, 8.698, 14.805], [3.268, 5.393, 14.892], [-1.356, 5.44, 14.867], [3.023, 8.636, 14.993], [0.768, 2.106, 16.886], [0.786, 5.367, 16.888], [-3.836, 5.462, 16.848], [0.72, 8.683, 16.92], [-1.557, 7.072, 16.88], [-1.563, 10.301, 16.89], [3.065, 7.013, 16.996], [-1.584, 3.788, 16.928], [0.72, 7.036, 19.197], [2.966, 5.252, 19.27], [0.702, 10.34, 19.188], [3.031, 8.809, 19.219], [-3.926, 7.044, 19.191], [-1.637, 5.447, 19.191], [0.706, 3.748, 19.194], [-1.592, 8.648, 19.237], [-1.62, 7.0, 21.467], [0.663, 5.34, 21.495], [-1.625, 10.304, 21.522], [0.718, 8.738, 21.478], [3.017, 7.075, 21.423], [0.705, 11.917, 21.485], [-1.628, 3.773, 21.539], [0.666, 2.159, 21.491]]}, "structure_relaxed_in_r2scan": {"lattice_angstrom": [[4.639, 6.561, 0.0], [-4.639, 6.561, 0.0], [0.596, 2.309, 39.134]], "species": ["Rh", "Rh", "Hf", "Hf", "Rh", "Rh", "Hf", "Hf", "Rh", "Rh", "Rh", "Rh", "Te", "Hf", "Hf", "Hf", "Te", "Te", "Te", "Te", "Cd", "Cd", "Te", "Te", "Cd", "Cd", "Te", "Te", "Cd", "Cd", "Te", "Te", "Cd", "Cd", "Te", "Te", "Cd", "Cd", "Te", "Te", "Cd", "Cd", "Te", "Te", "Cd", "Cd", "Te", "Te", "Cd", "Cd", "Cd", "Cd", "Te", "Te", "Cd", "Cd", "Te", "Te", "Te", "Hf", "Hf", "Hf", "Hf", "Rh", "Rh", "Rh", "Rh", "Rh", "Rh", "Rh", "Rh", "Hf", "Hf", "Hf", "Hf", "Hf", "Rh", "Hf", "Rh", "Hf", "Rh", "Hf", "Rh", "Hf", "Rh", "Hf", "Rh", "Hf", "Rh", "Hf", "Rh"], "cartesian_positions_angstrom": [[2.345, 3.295, -15.503], [-2.339, 6.156, -15.33], [0.022, 11.263, -15.405], [0.014, 4.713, -15.416], [2.312, 6.437, -15.404], [2.333, 9.571, -15.358], [-0.021, 7.995, -15.316], [0.05, 1.435, -15.329], [-0.273, 3.115, -13.328], [0.294, 9.678, -13.317], [4.312, 6.26, -13.324], [0.306, 6.232, -13.317], [-2.349, 7.947, -13.032], [-2.316, 4.794, -12.969], [2.317, 4.588, -13.038], [2.315, 7.98, -12.882], [-0.007, 11.273, -11.094], [-0.003, 4.69, -11.084], [2.316, 8.174, -9.592], [-2.319, 8.322, -9.338], [0.049, 0.205, -8.959], [-0.052, 6.76, -8.966], [0.012, 11.423, -6.877], [-0.014, 4.862, -6.877], [-2.32, 9.798, -6.997], [-2.321, 3.2, -7.139], [-2.32, 8.201, -4.639], [2.32, 8.201, -4.639], [-4.639, 6.561, -4.639], [0.0, 6.561, -4.639], [0.0, 11.481, -2.32], [0.0, 4.92, -2.32], [-2.32, 9.841, -2.32], [-2.32, 3.28, -2.32], [-2.32, 8.201, 0.0], [2.32, 8.201, 0.0], [-4.639, 6.561, 0.0], [0.0, 6.561, 0.0], [0.0, 11.481, 2.32], [0.0, 4.92, 2.32], [-2.32, 9.841, 2.32], [-2.32, 3.28, 2.32], [-2.32, 8.201, 4.639], [2.32, 8.201, 4.639], [-4.639, 6.561, 4.639], [0.0, 6.561, 4.639], [-0.014, 11.336, 6.865], [-0.031, 5.001, 7.034], [-2.431, 9.858, 6.911], [-2.25, 3.22, 7.013], [-0.119, 0.24, 8.698], [0.008, 6.904, 9.146], [-2.451, 8.24, 9.226], [2.376, 8.349, 9.493], [1.478, 2.304, 11.964], [-1.412, 2.338, 12.364], [-0.25, 8.674, 12.468], [-2.498, 5.415, 12.461], [2.126, 5.41, 12.463], [-3.91, 7.077, 14.483], [0.87, 10.349, 14.49], [0.874, 7.027, 14.499], [0.726, 3.752, 14.509], [-1.788, 8.693, 14.777], [3.395, 5.399, 14.872], [-1.254, 5.425, 14.878], [3.063, 8.677, 15.024], [0.784, 2.126, 16.918], [0.808, 5.366, 16.919], [-3.816, 5.46, 16.907], [0.738, 8.676, 16.959], [-1.538, 7.082, 16.852], [-1.533, 10.302, 16.853], [3.093, 6.998, 16.971], [-1.556, 3.802, 16.965], [0.718, 7.051, 19.184], [2.998, 5.288, 19.219], [0.73, 10.326, 19.18], [3.181, 8.696, 19.21], [-3.896, 7.047, 19.192], [-1.636, 5.494, 19.213], [0.734, 3.763, 19.194], [-1.564, 8.708, 19.204], [-1.652, 7.031, 21.486], [0.612, 5.384, 21.45], [-1.655, 10.317, 21.493], [0.643, 8.726, 21.458], [2.979, 7.065, 21.436], [0.679, 11.93, 21.453], [-1.655, 3.761, 21.503], [0.68, 2.117, 21.488]]}}, {"contact_face": "(110)", "contact_strains_percent": [0.8, 0.8], "area_angstrom2": 91.3, "formula": "Cd28Hf36Rh37Te35", "electron_barrier_eV": 0.05, "hole_barrier_eV": 1.2, "interface_energy_J_per_m2": 0.43, "rough_electron_barriers_at_the_semiconductors_upper_and_lower_faces_from_the_field_in_its_middle_eV": [0.12, -0.03], "depth_of_the_deepest_atom_whose_bonding_differs_from_the_bulks_angstrom": 5.2, "k_mesh": [4, 2, 1], "largest_force_eV_per_angstrom": 0.097, "relaxation_settled": true, "thickest_mixed_layer_angstrom": 0.0, "contact_atoms": 73, "contact_atoms_over_3.6_angstrom_from_the_semiconductors": 48, "structure_from_the_learned_potential": {"lattice_angstrom": [[4.639, 6.561, 0.0], [-9.278, 6.561, 0.0], [5.882, 0.266, 38.714]], "species": ["Rh", "Hf", "Hf", "Rh", "Hf", "Hf", "Hf", "Hf", "Rh", "Rh", "Rh", "Rh", "Rh", "Rh", "Rh", "Rh", "Rh", "Rh", "Hf", "Hf", "Hf", "Hf", "Hf", "Hf", "Te", "Te", "Te", "Cd", "Te", "Te", "Te", "Te", "Cd", "Cd", "Cd", "Te", "Te", "Te", "Cd", "Cd", "Cd", "Te", "Te", "Te", "Cd", "Cd", "Cd", "Te", "Te", "Te", "Cd", "Cd", "Cd", "Te", "Te", "Te", "Cd", "Cd", "Cd", "Te", "Te", "Te", "Cd", "Cd", "Cd", "Te", "Te", "Te", "Cd", "Cd", "Cd", "Te", "Te", "Te", "Cd", "Cd", "Cd", "Te", "Cd", "Cd", "Te", "Te", "Cd", "Te", "Te", "Te", "Te", "Rh", "Hf", "Hf", "Hf", "Hf", "Hf", "Hf", "Rh", "Rh", "Rh", "Rh", "Rh", "Rh", "Rh", "Rh", "Rh", "Rh", "Hf", "Rh", "Hf", "Hf", "Rh", "Hf", "Hf", "Hf", "Hf", "Rh", "Hf", "Rh", "Hf", "Rh", "Hf", "Rh", "Hf", "Rh", "Hf", "Rh", "Hf", "Rh", "Hf", "Rh", "Hf", "Rh", "Hf", "Rh", "Hf", "Rh", "Hf", "Rh"], "cartesian_positions_angstrom": [[-0.559, 2.236, -15.868], [-1.489, 9.326, -15.824], [-4.512, 8.236, -15.862], [0.776, 7.692, -15.866], [0.118, 4.967, -15.79], [-7.559, 7.147, -15.825], [3.18, 6.163, -15.779], [-2.96, 3.766, -15.736], [-3.809, 11.046, -15.802], [-5.217, 5.396, -15.724], [2.444, 3.387, -15.724], [-2.22, 6.456, -15.619], [-3.08, 8.787, -13.812], [-5.96, 7.689, -13.814], [1.585, 5.811, -13.744], [-1.324, 4.111, -13.726], [0.069, 0.279, -13.751], [-4.498, 3.056, -13.718], [-0.705, 7.145, -13.46], [0.933, 2.742, -13.477], [-5.32, 10.49, -13.467], [-6.816, 4.939, -13.437], [-3.775, 6.005, -13.364], [-2.219, 1.692, -13.082], [-4.002, 12.162, -11.459], [1.908, 4.411, -11.422], [-1.68, 5.415, -11.383], [-4.579, 8.36, -11.396], [-5.073, 4.224, -11.357], [-2.338, 1.738, -9.787], [-2.465, 8.335, -9.26], [-6.774, 8.224, -9.163], [-0.016, 6.737, -9.295], [-4.562, 6.612, -8.591], [-0.006, 0.358, -8.998], [-4.613, 4.626, -6.753], [-4.694, 11.573, -6.96], [-0.019, 4.962, -7.067], [-2.474, 9.85, -6.909], [-6.967, 9.892, -6.909], [-2.211, 3.142, -7.126], [-2.32, 8.201, -4.639], [-6.959, 8.201, -4.639], [-2.32, 1.64, -4.639], [-4.639, 6.561, -4.639], [-9.278, 6.561, -4.639], [0.0, 6.561, -4.639], [-4.639, 4.92, -2.32], [-4.639, 11.481, -2.32], [0.0, 4.92, -2.32], [-2.32, 9.841, -2.32], [-6.959, 9.841, -2.32], [-2.32, 3.28, -2.32], [-2.32, 8.201, 0.0], [-6.959, 8.201, 0.0], [-2.32, 1.64, 0.0], [-4.639, 6.561, 0.0], [-9.278, 6.561, 0.0], [0.0, 6.561, 0.0], [-4.639, 4.92, 2.32], [-4.639, 11.481, 2.32], [0.0, 4.92, 2.32], [-2.32, 9.841, 2.32], [-6.959, 9.841, 2.32], [-2.32, 3.28, 2.32], [-2.32, 8.201, 4.639], [-6.959, 8.201, 4.639], [-2.32, 1.64, 4.639], [-4.639, 6.561, 4.639], [-9.278, 6.561, 4.639], [0.0, 6.561, 4.639], [-4.731, 4.876, 6.984], [-4.607, 11.826, 7.178], [0.033, 4.934, 6.986], [-2.567, 9.976, 6.787], [-6.751, 10.362, 6.364], [-2.311, 3.336, 6.915], [-2.431, 8.232, 8.957], [0.046, 6.88, 9.065], [-4.577, 6.473, 9.278], [-2.169, 1.749, 9.317], [-6.843, 6.998, 11.394], [3.85, 7.079, 11.451], [0.948, 4.959, 11.547], [-2.795, 5.722, 11.571], [-4.438, 10.099, 11.608], [-0.575, 9.34, 11.724], [-2.122, 3.071, 11.749], [-0.245, 3.088, 13.511], [-3.309, 11.877, 13.523], [-6.397, 10.793, 13.551], [-4.861, 6.402, 13.562], [-1.717, 7.486, 13.611], [1.404, 8.51, 13.679], [-7.196, 8.159, 13.984], [-4.012, 8.904, 14.017], [0.536, 5.972, 14.047], [-2.476, 4.649, 14.048], [-1.078, 10.466, 14.065], [3.715, 6.832, 14.102], [-3.291, 6.851, 16.0], [1.361, 3.667, 15.995], [-4.84, 11.244, 16.037], [-0.267, 8.021, 16.037], [-5.621, 8.567, 16.031], [-1.706, 2.538, 16.054], [-2.547, 9.666, 16.042], [-8.679, 7.477, 16.049], [-6.394, 5.885, 16.078], [-0.955, 5.257, 16.065], [-4.078, 4.182, 16.05], [2.128, 6.341, 16.103], [-6.373, 10.694, 18.34], [3.635, 6.896, 18.402], [-1.736, 7.458, 18.301], [-0.961, 10.221, 18.35], [-0.196, 3.082, 18.321], [0.65, 5.752, 18.438], [-3.309, 11.83, 18.331], [-7.22, 7.961, 18.403], [-4.849, 6.394, 18.316], [-4.008, 9.115, 18.395], [1.346, 8.553, 18.313], [-2.572, 4.798, 18.359], [-5.612, 8.525, 20.633], [-4.853, 11.239, 20.633], [-0.95, 5.272, 20.633], [-0.201, 8.031, 20.5], [-8.781, 7.425, 20.649], [1.37, 3.559, 20.615], [-2.476, 9.65, 20.63], [-6.413, 5.842, 20.606], [-4.069, 4.219, 20.641], [-3.267, 6.943, 20.598], [2.125, 6.314, 20.69], [-1.783, 2.635, 20.492]]}, "structure_relaxed_in_r2scan": {"lattice_angstrom": [[4.639, 6.561, 0.0], [-9.278, 6.561, 0.0], [5.914, 0.141, 38.68]], "species": ["Rh", "Hf", "Hf", "Rh", "Hf", "Hf", "Hf", "Hf", "Rh", "Rh", "Rh", "Rh", "Rh", "Rh", "Rh", "Rh", "Rh", "Rh", "Hf", "Hf", "Hf", "Hf", "Hf", "Hf", "Te", "Te", "Te", "Cd", "Te", "Te", "Te", "Te", "Cd", "Cd", "Cd", "Te", "Te", "Te", "Cd", "Cd", "Cd", "Te", "Te", "Te", "Cd", "Cd", "Cd", "Te", "Te", "Te", "Cd", "Cd", "Cd", "Te", "Te", "Te", "Cd", "Cd", "Cd", "Te", "Te", "Te", "Cd", "Cd", "Cd", "Te", "Te", "Te", "Cd", "Cd", "Cd", "Te", "Te", "Te", "Cd", "Cd", "Cd", "Te", "Cd", "Cd", "Te", "Te", "Cd", "Te", "Te", "Te", "Te", "Rh", "Hf", "Hf", "Hf", "Hf", "Hf", "Hf", "Rh", "Rh", "Rh", "Rh", "Rh", "Rh", "Rh", "Rh", "Rh", "Rh", "Hf", "Rh", "Hf", "Hf", "Rh", "Hf", "Hf", "Hf", "Hf", "Rh", "Hf", "Rh", "Hf", "Rh", "Hf", "Rh", "Hf", "Rh", "Hf", "Rh", "Hf", "Rh", "Hf", "Rh", "Hf", "Rh", "Hf", "Rh", "Hf", "Rh", "Hf", "Rh"], "cartesian_positions_angstrom": [[-0.57, 2.245, -15.885], [-1.468, 9.359, -15.817], [-4.496, 8.263, -15.857], [0.836, 7.747, -15.904], [0.117, 5.004, -15.819], [-7.557, 7.189, -15.833], [3.199, 6.179, -15.809], [-2.946, 3.813, -15.763], [-3.775, 11.076, -15.852], [-5.207, 5.428, -15.78], [2.477, 3.382, -15.792], [-2.246, 6.484, -15.675], [-3.088, 8.82, -13.812], [-5.917, 7.674, -13.819], [1.553, 5.83, -13.793], [-1.264, 4.126, -13.758], [0.098, 0.329, -13.779], [-4.468, 3.054, -13.739], [-0.691, 7.176, -13.474], [0.95, 2.768, -13.479], [-5.292, 10.514, -13.534], [-6.795, 4.978, -13.46], [-3.755, 6.02, -13.424], [-2.188, 1.7, -13.23], [-3.989, 12.196, -11.51], [1.93, 4.458, -11.486], [-1.636, 5.422, -11.437], [-4.582, 8.415, -11.409], [-5.044, 4.233, -11.409], [-2.355, 1.766, -9.754], [-2.491, 8.269, -9.241], [-6.792, 8.197, -9.17], [0.007, 6.704, -9.331], [-4.607, 6.59, -8.557], [-0.051, 0.339, -9.034], [-4.619, 4.604, -6.717], [-4.701, 11.569, -6.953], [-0.025, 4.957, -7.05], [-2.485, 9.844, -6.942], [-6.976, 9.884, -6.939], [-2.211, 3.117, -7.159], [-2.32, 8.201, -4.639], [-6.959, 8.201, -4.639], [-2.32, 1.64, -4.639], [-4.639, 6.561, -4.639], [-9.278, 6.561, -4.639], [0.0, 6.561, -4.639], [-4.639, 4.92, -2.32], [-4.639, 11.481, -2.32], [0.0, 4.92, -2.32], [-2.32, 9.841, -2.32], [-6.959, 9.841, -2.32], [-2.32, 3.28, -2.32], [-2.32, 8.201, 0.0], [-6.959, 8.201, 0.0], [-2.32, 1.64, 0.0], [-4.639, 6.561, 0.0], [-9.278, 6.561, 0.0], [0.0, 6.561, 0.0], [-4.639, 4.92, 2.32], [-4.639, 11.481, 2.32], [0.0, 4.92, 2.32], [-2.32, 9.841, 2.32], [-6.959, 9.841, 2.32], [-2.32, 3.28, 2.32], [-2.32, 8.201, 4.639], [-6.959, 8.201, 4.639], [-2.32, 1.64, 4.639], [-4.639, 6.561, 4.639], [-9.278, 6.561, 4.639], [0.0, 6.561, 4.639], [-4.743, 4.912, 7.01], [-4.623, 11.805, 7.145], [0.013, 4.954, 6.995], [-2.549, 9.987, 6.797], [-6.797, 10.34, 6.415], [-2.34, 3.351, 6.938], [-2.479, 8.204, 8.92], [0.019, 6.928, 9.103], [-4.632, 6.452, 9.407], [-2.141, 1.713, 9.296], [-6.884, 7.054, 11.423], [3.768, 7.024, 11.485], [0.971, 5.002, 11.572], [-2.755, 5.698, 11.583], [-4.44, 10.104, 11.647], [-0.678, 9.306, 11.76], [-2.076, 3.059, 11.712], [-0.232, 3.077, 13.493], [-3.329, 11.915, 13.543], [-6.409, 10.817, 13.559], [-4.855, 6.406, 13.532], [-1.725, 7.459, 13.613], [1.415, 8.517, 13.614], [-7.24, 8.256, 13.942], [-3.978, 8.839, 13.976], [0.516, 6.045, 14.041], [-2.468, 4.606, 14.033], [-1.119, 10.557, 14.026], [3.705, 6.83, 14.114], [-3.278, 6.862, 16.032], [1.348, 3.655, 16.03], [-4.834, 11.258, 16.095], [-0.207, 8.014, 16.12], [-5.608, 8.563, 15.969], [-1.728, 2.531, 16.081], [-2.533, 9.655, 15.999], [-8.675, 7.487, 16.028], [-6.425, 5.909, 16.075], [-0.956, 5.248, 16.029], [-4.09, 4.173, 16.0], [2.118, 6.34, 16.094], [-6.351, 10.683, 18.305], [3.672, 6.948, 18.342], [-1.724, 7.418, 18.278], [-0.96, 10.173, 18.311], [-0.178, 3.066, 18.3], [0.663, 5.676, 18.405], [-3.29, 11.81, 18.292], [-7.158, 7.959, 18.34], [-4.838, 6.349, 18.261], [-4.008, 9.071, 18.309], [1.358, 8.536, 18.316], [-2.581, 4.761, 18.289], [-5.581, 8.461, 20.58], [-4.828, 11.17, 20.566], [-0.918, 5.212, 20.604], [-0.209, 7.974, 20.526], [-8.737, 7.366, 20.612], [1.408, 3.501, 20.574], [-2.463, 9.583, 20.586], [-6.355, 5.745, 20.552], [-4.02, 4.132, 20.593], [-3.277, 6.862, 20.534], [2.164, 6.265, 20.636], [-1.692, 2.559, 20.492]]}}], "notes_on_the_results": {"notes": ["in cells 1 and 2 the two interfaces together are rich in the semiconductor's anions, as the search could choose among a face's endings and add atoms; a real contact with fewer to draw on could have another barrier", "at electron barriers under 0.12 eV the Fermi level is inside r²SCAN's own conduction band, whose electrons may hold the barrier up", "the search could add or remove atoms at the chemical potentials given, as if from a reservoir, and the interface energy includes what that gained; had the two crystals been their only source, with pure elements left over, the same cells would give 0.81 J/m², or less if those elements reacted in turn", "the calculated gap is 0.2 to 0.4 eV narrower than the measured one"]}, "run_times": ["structure search with the learned potential PET-MAD, 3 runs (91 to 136 atoms): 488 to 714 s each on 16 vCPUs (AMD EPYC).", "r²SCAN relaxation in our DFT code, 2 runs (91 to 136 atoms): 275 to 871 s each on 16 vCPUs (Intel Xeon).", "r²SCAN single point in our DFT code (91 atoms): 953 s on 16 vCPUs (AMD EPYC).", "r²SCAN single point in our DFT code (136 atoms): 271 s on 16 vCPUs (AMD EPYC)."]}